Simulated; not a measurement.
{"formula": "Sr2Pt4SnAs3", "space_group": "P-4m2", "property": "electric field gradients and quadrupole couplings", "method": {"name": "r²SCAN", "program": "dft", "known_error": "In our tests on 74 crystals, 83 quadrupole couplings of various elements lay typically 10% from the measured ones, and within 25% four times in five, though small ones can be far off."}, "notes": ["The gradients are for atoms at rest. Vzz is the tensor's principal value of largest size. A coupling is the size of eQVzz/h, for the isotope's tabulated quadrupole moment Q (Stone, IAEA, INDC(NDS)-0833, 2021). A site's number counts its element's sites in the structure's order.", "Spin–orbit coupling is left out, which can move the gradients at and beside Pt and Sn. In our tests it moved some heavy elements' by next to nothing, and Bi's in Bi₂Se₃ by over half."], "caution": "Some of these results are doubtful; see the notes after them.", "values": {"sites": {"Sr": {"Vzz_1e21_V_per_m2": -1.39, "asymmetry": 0.65, "isotope": "87Sr", "quadrupole_coupling_size_MHz": 10.3, "highest_NQR_line_MHz": 1.65}, "Pt1": {"Vzz_1e21_V_per_m2": null}, "Pt2": {"Vzz_1e21_V_per_m2": null}, "Pt3": {"Vzz_1e21_V_per_m2": null}, "Sn": {"Vzz_1e21_V_per_m2": -15.2, "asymmetry": 0.0}, "As1": {"Vzz_1e21_V_per_m2": -7.53, "asymmetry": 0.0, "Vzz_axis": "along c", "isotope": "75As", "quadrupole_coupling_size_MHz": 56.6, "highest_NQR_line_MHz": 28.3}, "As2": {"Vzz_1e21_V_per_m2": -1.56, "asymmetry": 0.24, "Vzz_axis": "at right angles to c", "isotope": "75As", "quadrupole_coupling_size_MHz": 11.7, "highest_NQR_line_MHz": 5.92}}}, "structure": {"cell": {"a": 4.487, "c": 10.31}, "sites": [["Sr", "2g", 0, 0.5, 0.2399], ["Pt", "1a", 0, 0, 0], ["Pt", "1b", 0.5, 0.5, 0], ["Pt", "2g", 0, 0.5, 0.6365], ["Sn", "1c", 0.5, 0.5, 0.5], ["As", "1d", 0, 0, 0.5], ["As", "2g", 0, 0.5, 0.8768]], "relaxed_in": "r²SCAN", "starting_structure": "a calculated one from the Alexandria database"}, "ground_state": {"method": "r²SCAN", "program": "dft", "energy_above_hull_meV_per_atom": 127, "magnetic_order": "none"}, "notes_on_the_results": {"notes": ["In 10²¹ V/m², Vzz comes out as +4.77 (asymmetry 0.00) at Pt1, +3.87 (asymmetry 0.00) at Pt2 and −4.67 (asymmetry 0.59) at Pt3. That isn't given as a value, since it's what is left of large parts that cancel, on which our codes have disagreed.", "At As2, a coarser mesh of k-points changes the gradient by 6%.", "By Löwdin's projections, As1's p orbital along the axis of Vzz holds 1.25 electrons, and the two across it 1.10 each on average; As2's p orbital along the axis of Vzz holds 1.22 electrons, and the two across it 1.18 each on average. These counts move charge from anions to cations, so they compare only between sites with like neighbours, and to about 0.03 electron. In our tests an imbalance of under 0.2 electron followed the gradient poorly.", "At Sr and Sn, a coarser mesh of k-points may change the gradient by up to a quarter, or by 0.04 × 10²¹ V/m² where it is small."]}, "run_times": {"this_property": ["r²SCAN single point with electric field gradients, 2 runs (10 atoms): 33 s (968 k-points) and 57 s (1,960 k-points) on 16 vCPUs (Intel Xeon).", "r²SCAN single point (10 atoms, 432 k-points): 29 s on 4 vCPUs (AMD EPYC).", "Together these used 26 vCPU-minutes."]}}